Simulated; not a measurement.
{"formula": "Mg4AgIn5", "space_group": "P4/mmm", "property": "Bader charges", "method": {"name": "r²SCAN, with Bader's analysis of the density", "program": "our DFT code", "known_error": "In our tests on over 100 crystals, our DFT code's and VASP's mean charges of an element differed by 0.01 e in the median, and by about 0.3 e at most, in perchlorates, where our DFT code's match a calculation with all the electrons."}, "notes": ["Sites are numbered by element in the order of the structure's list, and are given only where an element's atoms differ by 0.05 e or more.", "A Bader charge is not an oxidation state: in a salt it's usually smaller, and in an alloy it also counts how the atoms share the space.", "Our own script averages the atoms' charges, and gives any maximum of the density on a bond between two like atoms of a non-metal or metalloid to those atoms.", "Electrons between the atoms, as in an electride, count as an atom's unless the density has a maximum there."], "caution": "The crystal's structure or ground state is in some doubt; see the notes after the results.", "structure": {"cell": {"a": 3.192, "c": 21.721}, "sites": [["Mg", "2g", 0, 0, 0.1947], ["Mg", "2g", 0, 0, 0.3984], ["Ag", "1a", 0, 0, 0], ["In", "1d", 0.5, 0.5, 0.5], ["In", "2h", 0.5, 0.5, 0.0928], ["In", "2h", 0.5, 0.5, 0.2967]], "relaxed_in": "r²SCAN", "starting_structure": "a calculated one from the Alexandria database"}, "values": {"mean_charges_e": {"Mg": 1.42, "Ag": -0.26, "In": -1.08}, "charges_of_unlike_sites_e": {"In1": -1.42, "In2": -0.59, "In3": -1.42}, "mean_basin_volumes_Å3": {"Mg": 8.2, "Ag": 20.4, "In": 33.6}}, "ground_state": {"method": "r²SCAN", "program": "our DFT code", "energy_above_hull_meV_per_atom": 24, "magnetic_order": "none"}, "notes_on_the_results": {"notes": ["The remaining notes are on the crystal's structure and ground state.", "The crystal's relaxation moved far from the starting structure."]}, "run_times": {"this_property": ["Our DFT code, r²SCAN single point with Bader charges (10 atoms, 484 k-points): 23 s on 4 vCPUs (AMD EPYC)."]}}